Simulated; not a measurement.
{"formula": "SiH2Br6", "space_group": "C2/c", "property": "relaxed structure and formation energy", "method": {"name": "r²SCAN+rVV10", "program": "dft", "known_error": "On molecular and organic crystals with hydrogen in our tests, none with a Hubbard U, it put 14 formation energies 0.1 eV per atom below their measured enthalpies, and made volumes 5% too small, on average. Its competing phases and elements may have used any of our builds. Put on one zero, their energies agreed within 0.13 meV per atom in nine of ten, but about one magnetic run in fifty ended in another state."}, "notes": ["The hull is built from a list of measured and predicted phases of these elements, in the same method. Most of those were relaxed by a learned potential and then loosely by DFT, which in a few left the potential's cell as it was.", "The formation energy leaves out zero-point energy, which matters with so much hydrogen.", "The cohesive energy is relative to free atoms, and not to free molecules.", "A label such as Br1 counts that element's sites, in the structure's order.", "Our list of phases has no other structure of this formula, so none was compared.", "In a crystal of molecules, the gap in r²SCAN+rVV10 was typically 35 to 45% narrower than by G₀W₀ in our tests."], "values": {"formation_energy_eV_per_atom": -0.598, "energy_above_hull_meV_per_atom": 13, "cohesive_energy_eV_per_atom": 2.64, "band_gap_eV": 4.52, "gap_is_direct": false, "least_direct_gap_eV": 4.55, "density_g_per_cm3": 3.35, "volume_Å3_per_atom": 28.04, "magnetic_order": "none", "dimensions_of_bonding": 0, "is_polar": false, "nearest_neighbours_Å": {"H–Br": 1.46, "Si–Br": 2.2}, "neighbours": {"Si": "4 Br at 2.20 Å [SiBr₄ tetrahedron]", "H": "1 Br at 1.46 Å, facing 1 Br at 2.29 Å (Br–H···Br 179°)", "Br1": "1 Si at 2.20 Å", "Br2": "1 Si at 2.20 Å", "Br3": "1 H at 1.46 Å"}, "lowest_mixture_of_other_formulas": [{"formula": "SiBr4", "space_group": "Pa-3", "share_of_atoms": 0.556, "formation_energy_eV_per_atom": -0.888, "structure_is_from": "the Materials Project"}, {"formula": "HBr", "space_group": "Cmc2_1", "share_of_atoms": 0.444, "formation_energy_eV_per_atom": -0.264, "structure_is_from": "the Materials Project"}], "energy_above_that_mixture_meV_per_atom": 13}, "structure": {"cell": {"a": 12.588, "b": 16.084, "c": 5.571, "beta": 116.52}, "sites": [["Si", "4e", 0, 0.1747, 0.25], ["H", "8f", 0.1401, 0.4819, 0.2958], ["Br", "8f", 0.1123, 0.0952, 0.1369], ["Br", "8f", 0.1138, 0.2534, 0.5902], ["Br", "8f", 0.1393, 0.4223, 0.0981]], "relaxed_in": "r²SCAN+rVV10", "before_relaxation": {"source": "a calculated one from the Alexandria database", "space_group": "C2/c", "cell": {"a": 14.01, "b": 18.609, "c": 5.898, "beta": 110.37}, "sites": [["Si", "4e", 0, 0.1777, 0.25], ["H", "8f", 0.1503, 0.4843, 0.2642], ["Br", "8f", 0.0974, 0.1085, 0.1155], ["Br", "8f", 0.098, 0.2464, 0.5453], ["Br", "8f", 0.1508, 0.434, 0.0738]]}}, "notes_on_the_results": {"notes": ["DFT reaches this structure both by itself and after a learned potential has taken the relaxation's first steps. No distortion of lower symmetry was looked for, except any that an order of spins or orbitals brings, so the crystal may be unstable against one.", "The strongest bonds, judged by their lengths, form separate SiBr₄ and HBr groups, and the shortest contact between those is H–Br at 2.29 Å. That joins two of one kind of part, and not parts of different kinds. Between atoms other than H it is Br–Br at 3.74 Å.", "The formation energy is relative to diamond Si, H₂ molecules and solid Br₂.", "No moments survive from a start with parallel spins.", "The band gap is indirect, from a point near k = (0.58, 0.06, −0.2) to Γ. The least direct gap lies at Γ. Here k is in the reciprocal axes of the conventional cell."]}, "run_times": {"relaxation_and_ground_state": ["The learned potential PET-MAD, first guess at the structure, which DFT may not use (18 atoms): 24 s on 4 vCPUs (Intel Xeon).", "r²SCAN+rVV10 single point, 2 runs (18 atoms, spin-polarised): 11 s (16 k-points) and 12 s (24 k-points) on 16 vCPUs (Intel Xeon).", "r²SCAN+rVV10 relaxation, 4 runs (18 atoms): from 6 s (12 k-points, 7 steps) to 12 s (90 k-points, 2 steps) on 16 vCPUs, summing to 34 s.", "r²SCAN+rVV10 single point with band energies, 3 runs (18 atoms, 24 k-points): from 6 s (bands at 57 k-points) to 11 s (bands at 15 k-points) on 16 vCPUs, summing to 25 s.", "Together these used 23 vCPU-minutes."]}}